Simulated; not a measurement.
{"formula": "Rb4VS4", "space_group": "P4_2/nmc", "property": "magnetic ground state among collinear orders", "method": {"name": "r²SCAN+rVV10", "program": "dft", "known_error": "On insulators without a U in our tests, it told rightly whether a magnet has a net moment or is an antiferromagnet in 124 of 135, missed measured ordered moments by 0.4 μB on average, and gave an order to 9 of 22 that really have none. Its competing phases and elements may have used any of our builds. Put on one zero, their energies agreed within 0.13 meV per atom in nine of ten, but about one magnetic run in fifty ended in another state."}, "notes": ["The moments are spins alone, and a site's is that within a sphere whose radius is about 0.4 of its atom's shortest bond.", "Without a U, the gap in r²SCAN+rVV10 of a compound with moments on an open d shell can be several times too narrow."], "caution": "Some of these results are doubtful; see the notes after them.", "structure": {"origin_choice": 2, "cell": {"a": 9.09, "c": 6.933}, "sites": [["Rb", "8g", 0.25, 0.0286, 0.6014], ["V", "2a", 0.75, 0.25, 0.75], ["S", "8g", 0.25, 0.5441, 0.0759]], "relaxed_in": "r²SCAN+rVV10", "starting_structure": "a calculated one from the Alexandria database"}, "values": {"magnetic_order": "ferromagnetic", "kind_of_order_is_decided_in_this_method": false, "net_moment_μB_per_formula_unit": 1.0, "magnetisation_T": 0.041, "site_moments_μB": {"V": 0.88}, "list_of_orders": [{"order": "parallel spins", "energy_meV_per_magnetic_atom": 0}, {"order": "spins opposed in none of the V–V pairs at 6.93 Å and half at 7.30 Å", "energy_meV_per_magnetic_atom": 0.5}, {"order": "spins opposed in all of the V–V pairs at 6.93 Å and half at 7.30 Å", "energy_meV_per_magnetic_atom": 0.6}, {"order": "spins opposed in none of the V–V pairs at 6.93 Å and all at 7.30 Å", "energy_meV_per_magnetic_atom": 1.0}]}, "ground_state": {"method": "r²SCAN+rVV10", "program": "dft", "energy_above_hull_meV_per_atom": 0}, "notes_on_the_results": {"notes": ["By their coarse meshes of k-points, the list's energies can be several meV off.", "The magnetic order is undecided, since the lowest states are too close to rank with confidence. One of them has opposed spins and no net moment, and the values are for another.", "This is the lowest state found from five collinear starts. The list's distances and energies, per V, are from rougher runs with fewer k-points, on the structure relaxed from parallel spins. With the full k-points, and relaxed only where that promised a gain, the best other state lies 0.5 meV per V higher. The gap depends on the order: in r²SCAN+rVV10 and on the same k-points, another state, with opposed spins and no net moment, has a gap that is 0.08 eV wider. The list leaves out the state without moments, which lies at +509."]}}